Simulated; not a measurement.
{"formula": "Ti3Ga3Al2", "space_group": "Pmmm", "property": "relaxed structure and formation energy", "method": {"name": "r²SCAN", "program": "dft", "known_error": "On alloys and other crystals with few anions or none in our tests, it missed measured formation enthalpies by 0.05 eV per atom and volumes by 1.5% on average. Its competing phases and elements may have used any of our builds. Put on one zero, their energies agreed within 0.13 meV per atom in nine of ten, but about one magnetic run in fifty ended in another state."}, "notes": ["A learned potential took the relaxation's first steps, and DFT finished it. No distortion of lower symmetry was looked for, except any that an order of spins or orbitals brings, so the crystal may be unstable against one.", "The hull is built from a list of measured and predicted phases of these elements, in the same method. Most of those were relaxed by a learned potential and then loosely by DFT, which in a few left the potential's cell as it was.", "In our tests the cohesive energies of 22 transition metals missed by 0.4 eV per atom on average, and a compound carries its elements' errors in proportion.", "The states at the Fermi level are averaged over about 0.1 eV.", "A label such as Ti1 counts that element's sites, in the structure's order.", "The formation energy is relative to ω-Ti (lower in r²SCAN than its usual form), α-Ga and fcc Al.", "Our list of phases has no other structure of this formula, so none was compared."], "values": {"formation_energy_eV_per_atom": -0.467, "energy_above_hull_meV_per_atom": 27, "cohesive_energy_eV_per_atom": 4.19, "band_gap_eV": 0.0, "states_at_fermi_level_per_eV_per_atom": 0.49, "unenhanced_sommerfeld_coefficient_mJ_per_K2_per_mol_of_atoms": 1.14, "density_g_per_cm3": 5.42, "volume_Å3_per_atom": 15.57, "magnetic_order": "none", "dimensions_of_bonding": 3, "is_polar": false, "nearest_neighbours_Å": {"Ti–Ga": 2.68, "Ga–Al": 2.72, "Ti–Al": 2.78}, "neighbours": {"Ti1": "4 Al at 2.78 Å, 4 Ga at 2.79 Å and 4 Ti at 2.89 Å [cuboctahedron]", "Ti2": "6 Ga (2 at 2.68, 2 at 2.74 and 2 at 2.95 Å), 4 Al at 2.80 Å and 2 Ti at 2.89 Å [cuboctahedron]", "Ga1": "4 Ti at 2.68 Å, 4 Ga at 2.79 Å and 4 Al at 2.90 Å [cuboctahedron]", "Ga2": "4 Al at 2.72 Å and 8 Ti (4 at 2.79 and 4 at 2.95 Å) [cuboctahedron]", "Ga3": "4 Ti at 2.74 Å, 4 Ga at 2.79 Å and 4 Al at 2.85 Å [cuboctahedron]", "Al": "6 Ga (2 at 2.72, 2 at 2.85 and 2 at 2.90 Å) and 6 Ti (2 at 2.78 and 4 at 2.80 Å) [cuboctahedron]"}, "shortest_distances_of_other_pairs_Å": {"Al–Al": 3.84}, "lowest_mixture_of_other_formulas": [{"formula": "Ti4Ga5Al", "space_group": "P4/m", "share_of_atoms": 0.625, "formation_energy_eV_per_atom": -0.505, "structure_is_from": "OQMD"}, {"formula": "TiAl2", "space_group": "I4_1/amd", "share_of_atoms": 0.188, "formation_energy_eV_per_atom": -0.471, "structure_is_from": "the Materials Project"}, {"formula": "TiGaAl", "space_group": "I4_1/amd", "share_of_atoms": 0.188, "formation_energy_eV_per_atom": -0.481, "structure_is_from": "OQMD"}], "energy_above_that_mixture_meV_per_atom": 27}, "structure": {"cell": {"a": 3.853, "b": 4.025, "c": 8.032}, "sites": [["Ti", "1a", 0, 0, 0], ["Ti", "2s", 0.5, 0, 0.2683], ["Ga", "1c", 0, 0, 0.5], ["Ga", "1f", 0.5, 0.5, 0], ["Ga", "1h", 0.5, 0.5, 0.5], ["Al", "2r", 0, 0.5, 0.2392]], "relaxed_in": "r²SCAN", "before_relaxation": {"source": "a calculated one from the Alexandria database", "space_group": "Pmmm", "cell": {"a": 3.888, "b": 4.034, "c": 8.088}, "sites": [["Ti", "1a", 0, 0, 0], ["Ti", "2s", 0.5, 0, 0.2673], ["Ga", "1c", 0, 0, 0.5], ["Ga", "1f", 0.5, 0.5, 0], ["Ga", "1h", 0.5, 0.5, 0.5], ["Al", "2r", 0, 0.5, 0.2383]]}}, "notes_on_the_results": {"notes": ["The relaxed crystal is itself among the listed phases, one from Alexandria.", "Weak moments appear on a coarse mesh of k-points, but not on the finest."]}, "run_times": {"relaxation_and_ground_state": ["The learned potential PET-MAD, first guess at the structure, which DFT may not use (8 atoms): 14 s on 4 vCPUs (Intel Xeon).", "r²SCAN single point, 16 runs: from 7 s (8 atoms, 252 k-points, light settings) to 2.1 min (8 atoms, 700 k-points, spin-polarised) on 4 vCPUs, summing to 7.3 min.", "r²SCAN relaxation, 2 runs (8 atoms, 294 k-points, spin-polarised, 5 steps): 28 to 37 s each on 4 vCPUs (Intel Xeon 6975P-C).", "r²SCAN single point with band energies (8 atoms, 392 k-points, bands at 296 k-points): 14 s on 4 vCPUs (Intel Xeon 6975P-C).", "Together these used 35 vCPU-minutes."]}}